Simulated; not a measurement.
{"formula": "Cd4TeS3", "space_group": "R3m", "property": "effective masses", "method": {"name": "r²SCAN+rVV10 without spin–orbit coupling or phonons, as the bare bands' conductivity masses, averaged over each edge's carriers at 300 K", "program": "The DFT code and BoltzTraP2 26.3.1"}, "notes": ["A carrier's mass is the harmonic mean over directions.", "The distance to the next band is the least at one k-point, among the states within 0.1 eV of the edge.", "A density-of-states mass gives the effective density of states at 300 K, and can lie under the conductivity mass where a band isn't parabolic.", "Spin–orbit coupling on its heavy atoms can change the masses markedly.", "Spin–orbit coupling splits a degenerate valence top, and can make the holes' density-of-states mass lighter.", "Values are capped at 50 mₑ. A heavier mass is only rough, and the interpolation's noise can make it far too light.", "The remaining notes are on the crystal's structure and ground state.", "With spin–orbit coupling a gap in r²SCAN+rVV10 is usually too narrow, so it needn't be nearer the real one than the gap without."], "caution": "Some of these results are doubtful; see the notes after them.", "structure": {"cell": {"a": 4.249, "c": 41.766}, "sites": [["Cd", "3a", 0, 0, 0], ["Cd", "3a", 0, 0, 0.2364], ["Cd", "3a", 0, 0, 0.4906], ["Cd", "3a", 0, 0, 0.745], ["Te", "3a", 0, 0, 0.3038], ["S", "3a", 0, 0, 0.0603], ["S", "3a", 0, 0, 0.5514], ["S", "3a", 0, 0, 0.8058]], "relaxed_in": "r²SCAN+rVV10", "starting_structure": "a calculated one from the Alexandria database"}, "values": {"electron_mass_mₑ": 0.13, "electron_masses_by_direction_mₑ": {"in the ab plane": 0.12, "along c": 0.15}, "electron_density_of_states_mass_mₑ": 0.12, "effective_density_of_conduction_states_at_300_K_per_cm3": 9.9e+17, "conduction_bottom_at": "Γ", "distance_to_the_next_conduction_band_eV": 1.24, "hole_mass_mₑ": 0.73, "hole_masses_by_direction_mₑ": {"in the ab plane": 0.49, "along c": "over 50"}, "hole_density_of_states_mass_mₑ": 2.0, "effective_density_of_valence_states_at_300_K_per_cm3": 7e+19, "valence_top_at": "Γ", "distance_to_the_next_valence_band_eV": 0.0}, "ground_state": {"method": "r²SCAN+rVV10", "program": "dft", "energy_above_hull_meV_per_atom": 39, "magnetic_order": "none"}, "notes_on_the_results": {"notes": ["Holes, whose edge lies at Γ: 0.49 mₑ in the ab plane and 240 along c, with a harmonic mean of 0.73. Their density-of-states mass, with all bands and valleys, is 1.99 mₑ. Two bands meet at the edge.", "The gap of these bands, 0.21 eV, is well under HSE06's with spin–orbit coupling, 0.36, so a light band's mass is probably too light.", "The remaining notes are on the crystal's structure and ground state.", "In r²SCAN+rVV10, a gap as narrow as this crystal's is often half the real one, or less."], "on_the_method": {"known_error": "Spin–orbit coupling takes much of this crystal's gap, so these masses can be far off, which our tests don't cover."}}, "run_times": {"this_property": ["r²SCAN+rVV10 single point with band energies, 2 runs (8 atoms, 121 k-points): 13 s (bands at 1 k-point) and 18 s (bands at 30 k-points) on 4 vCPUs (AMD EPYC).", "r²SCAN+rVV10 single point with band energies, 5 runs (8 atoms, 121 k-points): from 11 s (bands at 77 k-points) to 32 s (bands at 154 k-points) on 16 vCPUs, summing to 1.8 min.", "BoltzTraP2, band interpolation and Boltzmann transport (8 atoms, 3 bands, 373 irreducible k-points): 11 s on 4 vCPUs (AMD EPYC).", "Together these used 32 vCPU-minutes."]}}